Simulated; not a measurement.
{"formula": "ScRu2Sb", "space_group": "Fm-3m", "property": "Bader charges", "method": {"name": "r²SCAN, with Bader's analysis of the density", "program": "our DFT code", "known_error": "In our tests on over 100 crystals, our DFT code's and VASP's mean charges of an element differed by 0.01 e in the median, and by about 0.3 e at most, in perchlorates, where our DFT code's match a calculation with all the electrons."}, "notes": ["A Bader charge is not an oxidation state: in a salt it's usually smaller, and in an alloy it also counts how the atoms share the space.", "Our own script averages the atoms' charges, and gives any maximum of the density on a bond between two like atoms of a non-metal or metalloid to those atoms.", "Electrons between the atoms, as in an electride, count as an atom's unless the density has a maximum there.", "The values leave out spin–orbit coupling."], "caution": "The crystal's structure or ground state is in some doubt; see the notes after the results.", "values": {"mean_charges_e": {"Sc": 1.51, "Ru": -0.83, "Sb": 0.15}, "mean_basin_volumes_Å3": {"Sc": 9.5, "Ru": 18.2, "Sb": 17.9}}, "structure": {"cell": {"a": 6.345}, "sites": [["Sc", "4a", 0, 0, 0], ["Ru", "8c", 0.25, 0.25, 0.25], ["Sb", "4b", 0.5, 0.5, 0.5]], "relaxed_in": "r²SCAN", "starting_structure": "a calculated one from the Materials Project"}, "ground_state": {"method": "r²SCAN", "program": "our DFT code", "energy_above_hull_meV_per_atom": 0, "magnetic_order": "none"}, "notes_on_the_results": {"notes": ["The remaining notes are on the crystal's structure and ground state.", "The ground state's bands, in r²SCAN, touch or overlap only slightly, and that functional can close a real gap."]}, "run_times": {"this_property": ["Our DFT code, r²SCAN single point with Bader charges (4 atoms, 15×15×15 k-mesh): 11 s on 4 vCPUs (AMD EPYC)."]}}